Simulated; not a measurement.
{"formula": "HfNbTe4", "space_group": "C2/m", "property": "band gap", "method": {"name": "HSE06, without phonons or spin–orbit coupling", "program": "dft", "known_error": "In our tests HSE06 left no gap in two magnets that are measured to have one of about 1 eV or more."}, "notes": ["The calculation keeps the crystal's symmetry, so it could miss a gap that needs orbitals or charges to order, or atoms to pair.", "Spin–orbit coupling, which is left out, can open a gap in a partly filled 4d or 5d shell.", "An atomic sphere holds only a third to three quarters of a 4d or 5d ion's spin."], "caution": "Some of these results are doubtful; see the notes after them.", "values": {"band_gap_eV": 0.0, "sizes_of_the_largest_moments_within_atomic_spheres_μB": {"Nb": 0.76}}, "structure": {"cell": {"a": 15.139, "b": 3.817, "c": 6.637, "beta": 115.93}, "sites": [["Hf", "2a", 0, 0, 0], ["Nb", "2d", 0, 0.5, 0.5], ["Te", "4i", 0.1306, 0, 0.7934], ["Te", "4i", 0.3681, 0, 0.6977]], "relaxed_in": "r²SCAN+rVV10", "starting_structure": "a guess, made by putting other elements into a structure that a learned potential had relaxed, and scaling its cell"}, "ground_state": {"method": "r²SCAN+rVV10", "program": "dft", "energy_above_hull_meV_per_atom": 50, "band_gap_eV": 0.0, "band_gap_with_spin_orbit_eV": 0.0, "magnetic_order": "ferromagnetic", "kind_of_order_is_decided_in_this_method": false}, "notes_on_the_results": {"notes": ["Neither spin has a gap at the Fermi level in HSE06.", "HSE06's run for the gap ends with other moments than the ground state's: the net moment per formula unit goes from 0.51 to 0.94 μB.", "The remaining notes are on the crystal's structure and ground state.", "The magnetic order is undecided, since the lowest states are too close to rank with confidence. DFT often gives a metal weak moments that the real one lacks, so this one's may not be real."]}, "run_times": {"this_property": ["HSE06 single point with band energies (6 atoms, 80 k-points, bands at 11 k-points, spin-polarised): 85 s on 16 vCPUs (AMD EPYC).", "PBEsol+U single point, 4 runs (6 atoms, 16 k-points, spin-polarised): 7 to 10 s each on 4 vCPUs, summing to 31 s.", "PBEsol+U search for the lowest filling of the orbitals (6 atoms, 16 k-points, spin-polarised, light settings): 36 s on 4 vCPUs (AMD EPYC).", "HSE06 single point (6 atoms, 80 k-points, spin-polarised): 37 s on 16 vCPUs (AMD EPYC).", "Together these used 37 vCPU-minutes."]}}